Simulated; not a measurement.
{"series": "Loss of H from MH2(NMe2)2 as a radical, in the gas", "what_changes": "the central atom, M", "about": "These values are gathered from the members' own records, and the series may have further members that aren't given here. A pair of members is compared in the methods that have both. The methods disagree on it if two put it in opposite orders, each by more than any stated margin, and it's otherwise too close to tell if one is within that margin. Signs are counted likewise. A percentage is null where the mean size is within the margin. Agreement between methods doesn't show that they're right.", "quantities": [{"quantity": "the reaction's enthalpy at 298 K, in kJ/mol", "methods_and_checks": ["Single points, in Gaussian bases, on PBE0-D3(BJ) structures, with shared vibrational and spin–orbit terms. CCSD(T) is in a triple-zeta basis, with MP2's correction to quadruple zeta. A member may never have been made. The check that follows covers only the members that are marked as within it. On 36 measured main-group bond enthalpies (nearly all to H, halogens or alkyls, and none of them to Ga or In), ωB97M-V is off by a mean of 10 kJ/mol (3.1%), and passes the marks that were set beforehand."], "members": [{"member": "SiH2(NMe2)2", "note": "It's within the check.", "ωB97M-V": 390.1, "PBE0-D3(BJ)": 364.9, "r²SCAN-D4": 364.0, "ωB97M(2)": 388.3, "CCSD(T)": 386.8}, {"member": "GeH2(NMe2)2", "note": "It's within the check.", "ωB97M-V": 336.0, "PBE0-D3(BJ)": 320.9, "r²SCAN-D4": 315.0, "ωB97M(2)": 340.8, "CCSD(T)": 343.3}, {"member": "SnH2(NMe2)2", "note": "It's within the check.", "ωB97M-V": 295.8, "PBE0-D3(BJ)": 275.6, "r²SCAN-D4": 264.7, "ωB97M(2)": 296.5, "CCSD(T)": 296.6}], "agreement": {"margin": 4.0, "all methods": {"on_each_member's_sign": {"agree": 3, "disagree": 0}, "on_each_pair's_order": {"agree": 3, "disagree": 0}}, "PBE0-D3(BJ) against ωB97M-V": {"on_each_member's_sign": {"agree": 3, "disagree": 0}, "on_each_pair's_order": {"agree": 3, "disagree": 0}, "mean_difference": -20.2, "mean_absolute_difference_as_percent_of_the_mean_size": 5.9, "mean_absolute_difference_in_changes_between_members_as_percent_of_their_mean_size": 10.7}, "r²SCAN-D4 against ωB97M-V": {"on_each_member's_sign": {"agree": 3, "disagree": 0}, "on_each_pair's_order": {"agree": 3, "disagree": 0}, "mean_difference": -26.1, "mean_absolute_difference_as_percent_of_the_mean_size": 7.7, "mean_absolute_difference_in_changes_between_members_as_percent_of_their_mean_size": 10.7}, "ωB97M(2) against ωB97M-V": {"on_each_member's_sign": {"agree": 3, "disagree": 0}, "on_each_pair's_order": {"agree": 3, "disagree": 0}, "mean_difference": 1.23, "mean_absolute_difference_as_percent_of_the_mean_size": 0.7, "mean_absolute_difference_in_changes_between_members_as_percent_of_their_mean_size": 7.0}, "CCSD(T) against ωB97M-V": {"on_each_member's_sign": {"agree": 3, "disagree": 0}, "on_each_pair's_order": {"agree": 3, "disagree": 0}, "mean_difference": 1.6, "mean_absolute_difference_as_percent_of_the_mean_size": 1.1, "mean_absolute_difference_in_changes_between_members_as_percent_of_their_mean_size": 11.2}}}, {"quantity": "the length of the bond that breaks, in Å", "methods_and_checks": ["Relaxed in PBE0-D3(BJ), in the DFT code. On 33 measured gas-phase bond lengths, PBE0-D3(BJ) is off by a mean of 0.009 Å (0.5%), and passes the marks that were set beforehand."], "members": [{"member": "SiH2(NMe2)2", "PBE0-D3(BJ)": 1.493}, {"member": "GeH2(NMe2)2", "PBE0-D3(BJ)": 1.539}, {"member": "SnH2(NMe2)2", "PBE0-D3(BJ)": 1.718}]}]}